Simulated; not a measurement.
{"formula": "Tm2Te3", "space_group": "Fddd", "property": "effective masses", "method": {"name": "r²SCAN+rVV10 without spin–orbit coupling or phonons, as the bare bands' conductivity masses, averaged over each edge's carriers at 300 K", "program": "Our DFT code and BoltzTraP2 26.3.1", "known_error": "We have no test with 4f electrons in the core, and in our tests against HSE06 with spin–orbit coupling, r²SCAN's mean masses were 8% off for the electrons of 12 semiconductors and 13% off for the holes of nine, which were mostly too light."}, "notes": ["A carrier's mass is the harmonic mean over directions.", "The distance to the next band is the least at one k-point, among the states within 0.1 eV of the edge.", "Spin–orbit coupling on its heavy atoms can change the masses markedly.", "Real 4f levels, which are left out, can lie within the gap, and then take the place of a band edge.", "The remaining notes are on the crystal's structure and ground state.", "Tm is calculated as trivalent, with its 4f electrons held in the core, so their moment and levels are left out. Its PAW file is pslibrary's, regenerated with an added f projector that was set by agreement with VASP.", "Tm's empty 4f level may really lie below the conduction band, and narrow the gap.", "Without spin–orbit coupling, a narrow gap in r²SCAN+rVV10 of a compound of Sb, Te, Hg or Tl can be too wide as well as too narrow.", "With spin–orbit coupling a gap in r²SCAN+rVV10 is usually too narrow, so it needn't be nearer the real one than the gap without.", "The ground state's values with spin–orbit coupling are our DFT code's without it, plus the changes that VASP finds in r²SCAN, since our DFT code can't add it with our PAW files that hold 4f electrons in the core."], "caution": "The crystal's structure or ground state is in some doubt; see the notes after the results.", "values": {"electron_mass_mₑ": 0.32, "electron_masses_by_direction_mₑ": {"along a": 0.3, "along c": 0.31, "along b": 0.34}, "electron_density_of_states_mass_mₑ": 0.84, "effective_density_of_conduction_states_at_300_K_per_cm3": 1.9e+19, "conduction_bottom_at": "Γ", "distance_to_the_next_conduction_band_eV": 0.0, "hole_mass_mₑ": 0.46, "hole_density_of_states_mass_mₑ": 0.87, "effective_density_of_valence_states_at_300_K_per_cm3": 2.1e+19, "valence_top_at": "Γ", "distance_to_the_next_valence_band_eV": 0.0}, "structure": {"origin_choice": 2, "cell": {"a": 8.553, "b": 12.073, "c": 25.591}, "sites": [["Tm", "16g", 0.125, 0.125, 0.0422], ["Tm", "16g", 0.125, 0.125, 0.3753], ["Te", "16e", 0.378, 0.125, 0.125], ["Te", "32h", 0.1245, 0.3756, 0.2082]], "relaxed_in": "r²SCAN+rVV10", "starting_structure": "a calculated one from the Materials Project"}, "ground_state": {"method": "r²SCAN+rVV10", "program": "our DFT code", "energy_above_hull_meV_per_atom": 0, "magnetic_order_without_4f_moments": "none"}, "notes_on_the_results": {"notes": ["Three bands meet at the valence top, to within 5 meV.", "The remaining notes are on the crystal's structure and ground state.", "Learned potentials relaxed some other structures of this formula and put them higher, and DFT didn't calculate them, so one may still be lower.", "The ground state's band edges weren't searched for again with spin–orbit coupling, so its gap with that may be too wide."]}, "run_times": {"this_property": ["Our DFT code, r²SCAN+rVV10 single point with band energies, 6 runs (20 atoms, 48 k-points): from 19 s (bands at 26 k-points) to 1.8 min (bands at 251 k-points) on 16 vCPUs (AMD EPYC), summing to 6.5 min.", "BoltzTraP2, band interpolation and Boltzmann transport (20 atoms, 7 bands, 633 irreducible k-points): 9 s on 4 vCPUs (Intel Xeon).", "Together these used 1.7 vCPU-hours."]}}